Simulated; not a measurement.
{"formula": "Sc4Mo2In3C3", "space_group": "C2/c", "property": "relaxed structure and formation energy", "method": {"name": "r²SCAN", "program": "dft", "known_error": "On alloys and other crystals with few anions or none in our tests, it missed measured formation enthalpies by 0.05 eV per atom and volumes by 1.5% on average. Its competing phases and elements may have used any of our builds. Put on one zero, their energies agreed within 0.13 meV per atom in nine of ten, but about one magnetic run in fifty ended in another state."}, "notes": ["A learned potential took the relaxation's first steps, and DFT finished it. No distortion of lower symmetry was looked for, except any that an order of spins or orbitals brings, so the crystal may be unstable against one.", "The hull is built from a list of measured and predicted phases of these elements, in the same method. Most of those were relaxed by a learned potential and then loosely by DFT, which in a few left the potential's cell as it was.", "In our tests the cohesive energies of 22 transition metals missed by 0.4 eV per atom on average, and a compound carries its elements' errors in proportion.", "The states at the Fermi level are averaged over about 0.1 eV.", "A label such as Sc1 counts that element's sites, in the structure's order.", "Our list of phases has no other structure of this formula, so none was compared."], "values": {"formation_energy_eV_per_atom": -0.586, "energy_above_hull_meV_per_atom": 0, "cohesive_energy_eV_per_atom": 5.37, "band_gap_eV": 0.0, "states_at_fermi_level_per_eV_per_atom": 0.34, "unenhanced_sommerfeld_coefficient_mJ_per_K2_per_mol_of_atoms": 0.8, "density_g_per_cm3": 6.25, "volume_Å3_per_atom": 16.65, "magnetic_order": "none", "dimensions_of_bonding": 3, "is_polar": false, "nearest_neighbours_Å": {"Mo–C": 2.09, "Sc–C": 2.27, "In–In": 2.98}, "neighbours": {"Sc1 and Sc2": "3 C at 2.27 to 2.29 Å, 4 Mo at 2.95 to 3.37 Å, 3 In at 3.06 to 3.10 Å and 5 Sc at 3.08 to 3.37 Å", "Mo": "3 C (1 at 2.09 and 2 at 2.10 Å), 1 Mo at 2.83 Å, 8 Sc at 2.95 to 3.37 Å and 3 In (1 at 3.11, 1 at 3.12 and 1 at 3.14 Å)", "In1 and In2": "6 In (2 at 2.98 and 4 at 3.40 to 3.43 Å), 4 Sc at 3.06 to 3.10 Å and 2 Mo at 3.11 to 3.14 Å [anticuboctahedron]", "C1": "2 Mo at 2.09 Å and 4 Sc (2 at 2.28 and 2 at 2.29 Å) [CMo₂Sc₄ octahedron, angles 85 to 95°]", "C2": "2 Mo at 2.10 Å and 4 Sc (1 at 2.27 and 3 at 2.28 Å) [CMo₂Sc₄ octahedron, angles 85 to 101°]"}, "lowest_mixture_of_other_formulas": [{"formula": "Sc2Mo2C3", "space_group": "C2/m", "share_of_atoms": 0.486, "formation_energy_eV_per_atom": -0.527, "structure_is_from": "OQMD"}, {"formula": "ScIn3", "space_group": "Pm-3m", "share_of_atoms": 0.278, "formation_energy_eV_per_atom": -0.396, "structure_is_from": "the Materials Project"}, {"formula": "Sc3InC", "space_group": "Pm-3m", "share_of_atoms": 0.208, "formation_energy_eV_per_atom": -0.812, "structure_is_from": "the Materials Project"}, {"formula": "Mo", "share_of_atoms": 0.028}], "energy_above_that_mixture_meV_per_atom": -51}, "structure": {"cell": {"a": 9.756, "b": 5.674, "c": 14.82, "beta": 102.97}, "sites": [["Sc", "8f", 0.1123, 0.0732, 0.0859], ["Sc", "8f", 0.2163, 0.0892, 0.4139], ["Mo", "8f", 0.0644, 0.4124, 0.9304], ["In", "4e", 0, 0.8857, 0.25], ["In", "8f", 0.1518, 0.4305, 0.2479], ["C", "4c", 0.25, 0.25, 0], ["C", "8f", 0.0789, 0.2629, 0.4999]], "relaxed_in": "r²SCAN", "before_relaxation": {"source": "a calculated one from the Open Quantum Materials Database", "space_group": "C2/c", "cell": {"a": 9.78, "b": 5.691, "c": 14.894, "beta": 102.92}, "sites": [["Sc", "8f", 0.1122, 0.0734, 0.0855], ["Sc", "8f", 0.2166, 0.0885, 0.4143], ["Mo", "8f", 0.0644, 0.4125, 0.9302], ["In", "4e", 0, 0.8854, 0.25], ["In", "8f", 0.153, 0.4271, 0.248], ["C", "4c", 0.25, 0.25, 0], ["C", "8f", 0.079, 0.2627, 0.5]]}}, "notes_on_the_results": {"notes": ["Through its 3 C, each Sc shares edges with 2 Sc and 1 Mo, and corners with 5 Sc (Sc–C–Sc 90 to 180°) and 4 Mo. Through its 3 C, Mo shares edges with 2 Sc and 1 Mo, and corners with 8 Sc and 1 Mo (Mo–C–Mo 180°). That count leaves out In.", "The formation energy is relative to hcp Sc (ferromagnetic in r²SCAN, unlike the real metal; the moments lower that metal by about 40 meV per Sc atom), bcc Mo, tetragonal In and graphite.", "The relaxed crystal is itself among the listed phases, one from OQMD.", "No lower state came from starting with parallel or opposed spins."]}, "run_times": {"relaxation_and_ground_state": ["The learned potential PET-MAD, first guess at the structure, which DFT may not use (24 atoms): 16 s on 4 vCPUs (AMD EPYC).", "r²SCAN single point (24 atoms, 24 k-points, spin-polarised): 23 s on 4 vCPUs (AMD EPYC).", "r²SCAN single point, 11 runs: from 10 s (24 atoms, 100 k-points, light settings) to 51 s (48 atoms, 50 k-points, spin-polarised, light settings) on 16 vCPUs (AMD EPYC), summing to 4.1 min.", "r²SCAN relaxation (24 atoms, 98 k-points, 5 steps): 19 s on 16 vCPUs (AMD EPYC).", "r²SCAN single point with band energies (24 atoms, 120 k-points, bands at 164 k-points): 46 s on 16 vCPUs (AMD EPYC).", "Together these used 86 vCPU-minutes."]}}